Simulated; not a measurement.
{"formula": "LiNbO3", "space_group": "R3c", "property": "a dopant's or impurity's charge states, levels and formation energy", "of": {"defect": "V on Nb's site"}, "series": ["Guests on Nb's site in LiNbO3 (R3c)", "V on Nb's site in different crystals"], "results": {"r²SCAN": {"method": {"name": "r²SCAN supercell at one k-point, searched from several starting structures in PBEsol, corrected for its size, and set against HSE06's band edges, with the energies of the states that are stable or nearly so from a larger supercell of 190 atoms", "program": "VASP 6.6.1 for the supercells and the alignment of the band edges, and our DFT code for the host's permittivities, gap in HSE06 and competing phases, with our own scripts for the search, the relaxations and the size correction", "known_error": "As it's run here, against 45 measured levels of 3d metals on a site (19 in Si or Ge), this method was 0.21 eV off on average, or 17% of the gap (101% at worst), and mostly too high, where guessing mid-gap is 24% off. Any that it didn't find in the gap (8) count as at its edge. That missed our pass mark, since it often mistook the change from one guest to another. As it's run here, 30 levels of 3d metals were 0.19 eV from measured ones on average, or 22% of their mean depth, and mostly too high. Any that it didn't find in the gap (1) count as at its edge. The tests of the method as it's run here weren't blind: the calculation, and our rules for which values count, were refined after results on those cases had been seen, though nothing was fitted to them. With earlier builds and no larger supercell, a blind test passed our mark on 28 levels of Ti to Cu, nearly all in tetrahedral semiconductors, whose depths were 0.18 eV from measured ones on average (21% of the mean depth), though both in gaps of over 3.5 eV were 0.8 eV too high. Formation energies were checked only for 8 interstitial 3d metals in Si, and were 0.43 eV (16%) from measured ones on average, and mostly too low.", "formation_energies": "They are VASP's, all raised by 0.47 eV, which is our DFT code's difference from it on single points at a charge of 0, each with its own elements. That is because VASP's PAW files here are lighter. At a charge of +4 the shifted energy still lies about 0.25 eV above our DFT code's. The codes' difference can change with the guest's valence and bonds, so at another charge most of that shift may not apply."}, "values": {"host_band_gap_in_HSE06_eV": 5.03, "stable_charges": [4, 3, 2, 0, -1, -2, -3], "transition_levels": [{"charges": "+4/+3", "above_valence_band_eV": 1.0, "below_conduction_band_eV": 4.03}, {"charges": "+3/+2", "above_valence_band_eV": 1.15, "below_conduction_band_eV": 3.88}, {"charges": "+2/0", "above_valence_band_eV": 1.23, "below_conduction_band_eV": 3.8}, {"charges": "0/-1", "above_valence_band_eV": 3.54, "below_conduction_band_eV": 1.49}, {"charges": "-1/-2", "above_valence_band_eV": 3.78, "below_conduction_band_eV": 1.25}, {"charges": "-2/-3", "above_valence_band_eV": 4.35, "below_conduction_band_eV": 0.68}], "formation_energy_with_fermi_level_at_valence_band_top_eV": {"+4": -4.04, "+3": -3.04, "+2": -1.89, "0": 0.56, "-1": 4.1, "-2": 7.88, "-3": 12.23}, "formation_energy_with_fermi_level_in_mid_gap_eV": 0.56, "growth_for_these_energies": {"favours_the_defect": "most", "chemical_potentials_from_elements_at_0_K_eV": {"V": -6.32, "Nb": -7.45}, "in_equilibrium_with": ["solid Li₃VO₄ from the Materials Project", "solid LiNb₃O₈ from the Materials Project"]}, "unpaired_electrons": {"+4": 0, "+3": 1, "+2": 0, "0": 0, "-1": 1, "-2": 2, "-3": 3}, "capture_of_a_carrier": {"charge_before": -1, "captures": "hole", "zero_phonon_line_eV": 3.54, "relaxation_energy_eV": 1.1, "mean_phonon_energy_meV": 74, "huang_rhys_factor": 14.7, "classical_barrier_to_nonradiative_capture_eV": 1.37, "emission_peak_if_radiative_eV": 2.45, "emission_width_at_300_K_eV": 0.71}, "further_charges_may_be_stable": true}, "bader_charges": {"method": "Bader's partition of r²SCAN's density in our DFT code, on VASP's structures and spins, in units of e. They are usually much smaller than formal charges.", "by_the_cell's_charge": {"+4": {"guest": 2.3, "atom_that_it_replaces": 2.87, "nearest_neighbours": [{"element": "O", "count": 5, "mean_charge": -0.79, "in_the_perfect_crystal": -1.26}]}, "+3": {"guest": 2.31, "atom_that_it_replaces": 2.87, "nearest_neighbours": [{"element": "O", "count": 4, "mean_charge": -0.89, "in_the_perfect_crystal": -1.26}]}, "+2": {"guest": 2.33, "atom_that_it_replaces": 2.87, "nearest_neighbours": [{"element": "O", "count": 4, "mean_charge": -0.98, "in_the_perfect_crystal": -1.26}]}, "0": {"guest": 2.35, "atom_that_it_replaces": 2.87, "nearest_neighbours": [{"element": "O", "count": 4, "mean_charge": -1.14, "in_the_perfect_crystal": -1.26}]}, "−1": {"guest": 2.21, "atom_that_it_replaces": 2.87, "nearest_neighbours": [{"element": "O", "count": 6, "mean_charge": -1.23, "in_the_perfect_crystal": -1.26}]}, "−2": {"guest": 2.0, "atom_that_it_replaces": 2.87, "nearest_neighbours": [{"element": "O", "count": 6, "mean_charge": -1.26, "in_the_perfect_crystal": -1.26}]}, "−3": {"guest": 1.85, "atom_that_it_replaces": 2.87, "nearest_neighbours": [{"element": "O", "count": 6, "mean_charge": -1.27, "in_the_perfect_crystal": -1.26}]}}}, "second_code": {"method": "Our DFT code repeated the stable states in r²SCAN as single points on VASP's structures and spins, with its own PAW files and its own energies of the elements. It then searched each for a lower electronic state, with the spin free and the atoms held. The structures, the band edges, any change in a larger supercell and any hydrogen-like estimate are taken from the first calculation, so those aren't checked.", "levels_above_valence_band": {"(+4/+3)": {"VASP_eV": 1.0, "dft_eV": 1.06, "difference_as_percent_of_the_gap": 1.3}, "(+3/+2)": {"VASP_eV": 1.15, "dft_eV": 1.25, "difference_as_percent_of_the_gap": 1.9}, "(+2/0)": {"VASP_eV": 1.23, "dft_eV": 1.27, "difference_as_percent_of_the_gap": 0.9}, "(0/−1)": {"VASP_eV": 3.54, "dft_eV": 3.56, "difference_as_percent_of_the_gap": 0.3}, "(−1/−2)": {"VASP_eV": 3.78, "dft_eV": 3.79, "difference_as_percent_of_the_gap": 0.2}, "(−2/−3)": {"VASP_eV": 4.35, "dft_eV": 4.44, "difference_as_percent_of_the_gap": 1.8}}, "formation_energy_from_the_elements_in_mid_gap": {"dft_eV": 1.68, "difference_as_percent": 39.2}, "search_by_charge": {"+4": "It found no state more than 0.05 eV lower.", "+3": "It found no state more than 0.05 eV lower.", "+2": "It found no state more than 0.05 eV lower.", "0": "It found no state more than 0.05 eV lower.", "−1": "It found no state more than 0.05 eV lower.", "−2": "It found no state more than 0.05 eV lower.", "−3": "It found no state more than 0.05 eV lower."}}, "g0w0": {"method": "Our DFT code ran G₀W₀ from r²SCAN, without spin–orbit coupling, on the host's own cell, with a k-mesh of 3×3×3, and on the defect's closed shells, with the supercell's 80 sites and one k-point. A closed shell's quasiparticle gives the level with the atoms held, and our own code corrects that for the cell's size, taking its charge as a point. VASP's energy of the relaxation that follows is added where an electron leaves, and subtracted where one arrives. A level that takes several electrons at once is the mean of its steps. These levels weren't converged in the cell's size or checked against measurements, and a d or f level can depend strongly on the functional from which G₀W₀ starts.", "host's_gap_eV": 5.3, "levels": {"(+4/+3)": {"r²SCAN's_level_as_percent_of_HSE06's_gap": 20, "G₀W₀'s_level_above_its_valence_band_eV": 1.07, "as_percent_of_its_gap": 20, "steps": [{"from_charge": 4, "to_charge": 3, "G₀W₀'s_level_with_the_atoms_held_eV": 4.0, "r²SCAN's_relaxation_energy_eV": 2.92, "change_in_a_larger_supercell_eV": -0.01}]}, "(+3/+2)": {"r²SCAN's_level_as_percent_of_HSE06's_gap": 23, "G₀W₀'s_level_above_its_valence_band_eV": 0.92, "as_percent_of_its_gap": 17, "steps": [{"from_charge": 2, "to_charge": 3, "G₀W₀'s_level_with_the_atoms_held_eV": 0.16, "r²SCAN's_relaxation_energy_eV": 0.83, "change_in_a_larger_supercell_eV": -0.07}]}, "(0/−1)": {"r²SCAN's_level_as_percent_of_HSE06's_gap": 70, "G₀W₀'s_level_above_its_valence_band_eV": 3.56, "as_percent_of_its_gap": 67, "steps": [{"from_charge": 0, "to_charge": -1, "G₀W₀'s_level_with_the_atoms_held_eV": 4.57, "r²SCAN's_relaxation_energy_eV": 1.06, "change_in_a_larger_supercell_eV": 0.05}]}}}}, "HSE06": {"method": {"name": "HSE06 supercell at one k-point, with the atoms relaxed from where r²SCAN left them after a search in PBEsol, and corrected for its size, with r²SCAN's changes of energy in a larger supercell of 190 atoms", "program": "Our DFT code, after the semilocal runs in VASP 6.6.1, with our own scripts for the search, the relaxations and the size correction", "known_error": "As it's run here, against 45 measured levels of 3d metals on a site (19 in Si or Ge), this method was 0.18 eV off on average, or 16% of the gap (101% at worst), where guessing mid-gap is 24% off. Any that it didn't find in the gap (7) count as at its edge. That missed our pass mark, since it often mistook the change from one guest to another. As it's run here, 30 levels of 3d metals were 0.18 eV from measured ones on average, or 21% of their mean depth. Any that it didn't find in the gap (5) count as at its edge. The tests of the method as it's run here weren't blind: the calculation, and our rules for which values count, were refined after results on those cases had been seen, though nothing was fitted to them."}, "values": {"host_band_gap_eV": 5.13, "stable_charges": [4, 3, 2, 0, -1, -2, -3], "further_charges_may_be_stable": true, "transition_levels": [{"charges": "+4/+3", "above_valence_band_eV": 1.29, "below_conduction_band_eV": 3.84}, {"charges": "+3/+2", "above_valence_band_eV": 1.29, "below_conduction_band_eV": 3.84}, {"charges": "+2/0", "above_valence_band_eV": 1.43, "below_conduction_band_eV": 3.7}, {"charges": "0/-1", "above_valence_band_eV": 3.18, "below_conduction_band_eV": 1.95}, {"charges": "-1/-2", "above_valence_band_eV": 3.49}, {"charges": "-2/-3", "above_valence_band_eV": 4.63, "below_conduction_band_eV": 0.5}], "capture_of_a_carrier": {"charge_before": -1, "captures": "hole", "zero_phonon_line_eV": 3.18, "relaxation_energy_eV": 1.39, "mean_phonon_energy_meV": 76, "huang_rhys_factor": 18.3, "classical_barrier_to_nonradiative_capture_eV": 0.57, "emission_peak_if_radiative_eV": 1.79, "emission_width_at_300_K_eV": 0.81}}, "second_code": {"method": "For a random sample, VASP repeated this study in HSE06 with its own PAW files, from the same structures of r²SCAN's, which it relaxed. It shares the host's gap, the step from the supercell's k-point to the valence-band top, the permittivity and r²SCAN's changes in a larger supercell. It tried only the spins that r²SCAN had, and made no search for a lower state.", "levels_above_valence_band": {"(+2/0)": {"dft_eV": 1.43, "VASP_eV": 1.39, "difference_as_percent_of_the_gap": -0.7}, "(0/−1)": {"dft_eV": 3.18, "VASP_eV": 3.11, "difference_as_percent_of_the_gap": -1.2}, "(−1/−2)": {"dft_eV": 3.49, "VASP_eV": 3.44, "difference_as_percent_of_the_gap": -0.9}, "(−2/−3)": {"dft_eV": 4.63, "VASP_eV": 4.6, "difference_as_percent_of_the_gap": -0.6}}, "differences": "The charges that come out stable in the supercell, before any doubt of them, are +4, +3, +2, 0, −1, −2, −3, −4 in our DFT code, but +4, +2, 0, −1, −2, −3, −4 in VASP.", "formation_energy_from_the_elements_in_mid_gap": {"dft_eV": 1.75, "VASP_eV": 1.31, "difference_as_percent": -25.2}}}, "DD-RSH-CAM": {"method": {"name": "DD-RSH-CAM supercell at one k-point, with the atoms relaxed from where r²SCAN left them after a search in PBEsol, and corrected for its size, with r²SCAN's changes of energy in a larger supercell of 190 atoms", "program": "Our DFT code, after the semilocal runs in VASP 6.6.1, with our own scripts for the search, the relaxations and the size correction", "known_error": "As it's run here, against 42 measured levels of 3d metals on a site (19 in Si or Ge), this method was 0.23 eV off on average, or 19% of the gap (89% at worst), where guessing mid-gap is 24% off. Any that it didn't find in the gap (7) count as at its edge. That missed our pass mark, since it often mistook the change from one guest to another. It gave no value for 3 more. As it's run here, 27 levels of 3d metals were 0.44 eV from measured ones on average, or 51% of their mean depth. We count that as a miss. Any that it didn't find in the gap (7) count as at its edge. It gave no value for 3 more, which may be the harder ones. The tests of the method as it's run here weren't blind: the calculation, and our rules for which values count, were refined after results on those cases had been seen, though nothing was fitted to them."}, "values": {"host_band_gap_eV": 6.19, "stable_charges": [4, 3, 2, 0, -1, -2, -3], "further_charges_may_be_stable": true, "transition_levels": [{"charges": "+4/+3", "above_valence_band_eV": 2.04, "below_conduction_band_eV": 4.15}, {"charges": "+3/+2", "above_valence_band_eV": 2.11, "below_conduction_band_eV": 4.09}, {"charges": "+2/0", "above_valence_band_eV": 2.22, "below_conduction_band_eV": 3.97}, {"charges": "0/-1", "above_valence_band_eV": 3.22, "below_conduction_band_eV": 2.98}, {"charges": "-1/-2", "above_valence_band_eV": 3.59, "below_conduction_band_eV": 2.61}, {"charges": "-2/-3", "above_valence_band_eV": 5.4, "below_conduction_band_eV": 0.79}]}, "second_code": {"method": "For a random sample, VASP repeated this study in DD-RSH-CAM with its own PAW files, from the same structures of r²SCAN's, which it relaxed. It shares the host's gap, the step from the supercell's k-point to the valence-band top, the permittivity and r²SCAN's changes in a larger supercell. It tried only the spins that r²SCAN had, and made no search for a lower state.", "levels_above_valence_band": {"(+2/0)": {"dft_eV": 2.22, "VASP_eV": 2.18, "difference_as_percent_of_the_gap": -0.7}, "(0/−1)": {"dft_eV": 3.21, "VASP_eV": 3.1, "difference_as_percent_of_the_gap": -1.9}, "(−1/−2)": {"dft_eV": 3.59, "VASP_eV": 3.54, "difference_as_percent_of_the_gap": -0.7}, "(−2/−3)": {"dft_eV": 5.41, "VASP_eV": 5.18, "difference_as_percent_of_the_gap": -3.6}}, "differences": "The charges that come out stable in the supercell, before any doubt of them, are +4, +3, +2, 0, −1, −2, −3, −4 in our DFT code, but +4, +2, 0, −1, −2, −3, −4 in VASP."}}}, "formation_energy_from_the_elements_in_mid_gap": {"about": "The guest comes from its element at 0 K, and any atom that it replaces returns to its own, so no compound limits their chemical potentials. The Fermi level is in the middle of HSE06's gap, and each method has its own lowest charge there. The elements have r²SCAN's structures and magnetic orders in each method, but for weak moments and moves worth under 0.05 eV, and any change that r²SCAN found in a larger supercell is added in each, except as the notes on HSE06 say. Unless it's noted otherwise, the r²SCAN and rev-vdW-DF2 values are VASP's, shifted by our DFT code's difference from it on single points in r²SCAN. The HSE06 value comes from the same code and supercells as its levels, with no dispersion forces. The rev-vdW-DF2 value comes from single points in VASP on r²SCAN's structures and spins, at each charge within 0.5 eV of the lowest in r²SCAN. HSE06's and rev-vdW-DF2's formation energies haven't been checked against measurements. HSE06's value rests on elemental Nb and V, and a hybrid is poorly suited to a metal with partly filled d bands. The shift of VASP's values is 0.47 eV upwards.", "r²SCAN": {"program": "VASP, shifted towards our DFT code", "charge": 0, "energy_eV": 1.68}, "HSE06": {"program": "our DFT code", "charge": 0, "energy_eV": 1.75, "by_charge_with_fermi_level_at_valence_band_top_eV": {"+4": -3.68, "+3": -2.4, "+2": -1.1, "0": 1.75, "−1": 4.93, "−2": 8.42, "−3": 13.05}}, "rev-vdW-DF2": {"program": "VASP, shifted towards our DFT code", "charge": 0, "energy_eV": 1.57}, "agreement": {"on_the_sign": "they agree", "spread_eV": 0.18, "spread_as_percent_of_the_mean_size": 11}}, "explaining_quantities": {"about": "These are for the first supercell, and the charges that came out stable, except those whose energy is only an estimate. Each functional relaxes from the last one's structure, and stops once it's predicted to gain under 8 meV more (16 in r²SCAN, after its first step), so distances may be a few hundredths of an Å off its own minimum, or still the last one's. One k-point can split bonds that should be equal, by as much as 6% for a soft centre in a narrow gap, and so a splitting of that size doesn't show a real distortion. A guest's move off its site may be false too. Orbitals are Kohn–Sham ones at the supercell's one k-point, which misses the band edges, and count from that functional's own valence-band top with no correction for the cell's charge, so they aren't transition levels. The nearest atoms needn't all be bonded.", "host_band_edges_on_r²SCAN's_structure_with_the_mean_potentials_aligned": {"r²SCAN": {"valence_band_top_eV": 0.0, "conduction_band_bottom_eV": 3.94}, "HSE06": {"valence_band_top_eV": -0.71, "conduction_band_bottom_eV": 4.32}}, "host_static_permittivity_in_r²SCAN_principal_values": [24.3, 39.6, 39.6], "r²SCAN": {"moments_and_shares": "within VASP's atomic spheres", "nearest_atoms_of_the_replaced_atom_Å": {"O": [1.9, 1.9, 1.9, 2.13, 2.13, 2.14]}, "by_charge": {"+4": {"nearest_atoms_Å": {"O": [1.7, 1.76, 1.92, 2.01, 2.48]}, "guest_off_its_site_Å": 0.68, "largest_move_of_a_host_atom_Å": 1.5, "the_cell's_moment_μB": 0, "highest_filled_orbital": {"eV": 0.02, "percent_on_the_guest": 0}, "lowest_empty_orbital": {"eV": 3.04, "percent_on_the_guest": 63}}, "+3": {"nearest_atoms_Å": {"O": [1.69, 1.7, 1.75, 2.0, 2.07, 2.19]}, "guest_off_its_site_Å": 0.45, "largest_move_of_a_host_atom_Å": 1.11, "the_cell's_moment_μB": 1, "moment_on_the_guest_μB": -0.04, "highest_filled_orbital": {"eV": 0.02, "percent_on_the_guest": 0}, "lowest_empty_orbital": {"eV": 1.08, "percent_on_the_guest": 0}}, "+2": {"nearest_atoms_Å": {"O": [1.7, 1.71, 1.81, 1.88, 2.08, 2.19]}, "guest_off_its_site_Å": 0.34, "largest_move_of_a_host_atom_Å": 0.97, "the_cell's_moment_μB": 0, "highest_filled_orbital": {"eV": 0.4, "percent_on_the_guest": 0}, "lowest_empty_orbital": {"eV": 3.18, "percent_on_the_guest": 70}}, "0": {"nearest_atoms_Å": {"O": [1.73, 1.74, 1.74, 2.11, 2.12, 2.12]}, "guest_off_its_site_Å": 0.08, "largest_move_of_a_host_atom_Å": 0.14, "the_cell's_moment_μB": 0, "highest_filled_orbital": {"eV": -0.02, "percent_on_the_guest": 0}, "lowest_empty_orbital": {"eV": 3.25, "percent_on_the_guest": 71}}, "-1": {"nearest_atoms_Å": {"O": [1.74, 1.89, 1.91, 2.05, 2.07, 2.11]}, "guest_off_its_site_Å": 0.07, "largest_move_of_a_host_atom_Å": 0.12, "the_cell's_moment_μB": 1, "moment_on_the_guest_μB": 0.93, "highest_filled_orbital": {"eV": 2.29, "percent_on_the_guest": 74}, "lowest_empty_orbital": {"eV": 3.27, "percent_on_the_guest": 72}}, "-2": {"nearest_atoms_Å": {"O": [1.92, 1.94, 2.0, 2.06, 2.06, 2.06]}, "guest_off_its_site_Å": 0.09, "largest_move_of_a_host_atom_Å": 0.13, "the_cell's_moment_μB": 2, "moment_on_the_guest_μB": 1.69, "highest_filled_orbital": {"eV": 2.82, "percent_on_the_guest": 77}, "lowest_empty_orbital": {"eV": 3.7, "percent_on_the_guest": 61}}, "-3": {"nearest_atoms_Å": {"O": [1.98, 2.01, 2.01, 2.03, 2.03, 2.05]}, "guest_off_its_site_Å": 0.15, "largest_move_of_a_host_atom_Å": 0.14, "the_cell's_moment_μB": 3, "moment_on_the_guest_μB": 2.05, "highest_filled_orbital": {"eV": 3.36, "percent_on_the_guest": 56}, "lowest_empty_orbital": {"eV": 3.8, "percent_on_the_guest": 1}}}}, "HSE06": {"moments_and_shares": "Hirshfeld's and Voronoi's, in our DFT code", "nearest_atoms_of_the_replaced_atom_Å": {"O": [1.86, 1.87, 1.87, 2.13, 2.13, 2.14]}, "by_charge": {"+4": {"nearest_atoms_Å": {"O": [1.68, 1.75, 1.9, 2.0, 2.48]}, "guest_off_its_site_Å": 0.7, "largest_move_of_a_host_atom_Å": 1.54, "the_cell's_moment_μB": 0, "highest_filled_orbital": {"eV": 0.04, "percent_on_the_guest": 0}, "lowest_empty_orbital": {"eV": 4.41, "percent_on_the_guest": 53}}, "+3": {"nearest_atoms_Å": {"O": [1.67, 1.74, 2.0, 2.11, 2.21]}, "guest_off_its_site_Å": 0.49, "largest_move_of_a_host_atom_Å": 1.16, "the_cell's_moment_μB": 1, "moment_on_the_guest_μB": -0.01, "highest_filled_orbital": {"eV": 0.03, "percent_on_the_guest": 0}, "lowest_empty_orbital": {"eV": 2.83, "percent_on_the_guest": 1}}, "+2": {"nearest_atoms_Å": {"O": [1.68, 1.8, 1.86, 2.07, 2.27]}, "guest_off_its_site_Å": 0.37, "largest_move_of_a_host_atom_Å": 1.02, "the_cell's_moment_μB": 0, "highest_filled_orbital": {"eV": 0.45, "percent_on_the_guest": 1}, "lowest_empty_orbital": {"eV": 4.63, "percent_on_the_guest": 54}}, "0": {"nearest_atoms_Å": {"O": [1.7, 1.71, 1.71, 2.15, 2.16, 2.16]}, "guest_off_its_site_Å": 0.09, "largest_move_of_a_host_atom_Å": 0.13, "the_cell's_moment_μB": 0, "highest_filled_orbital": {"eV": -0.03, "percent_on_the_guest": 0}, "lowest_empty_orbital": {"eV": 4.61, "percent_on_the_guest": 63}}, "-1": {"nearest_atoms_Å": {"O": [1.71, 1.89, 1.9, 2.08, 2.1, 2.14]}, "guest_off_its_site_Å": 0.07, "largest_move_of_a_host_atom_Å": 0.11, "the_cell's_moment_μB": 1, "moment_on_the_guest_μB": 0.93, "highest_filled_orbital": {"eV": 1.53, "percent_on_the_guest": 59}, "lowest_empty_orbital": {"eV": 4.76, "percent_on_the_guest": 61}}, "-2": {"nearest_atoms_Å": {"O": [1.94, 1.95, 2.0, 2.08, 2.08, 2.08]}, "guest_off_its_site_Å": 0.09, "largest_move_of_a_host_atom_Å": 0.13, "the_cell's_moment_μB": 2, "moment_on_the_guest_μB": 1.76, "highest_filled_orbital": {"eV": 2.19, "percent_on_the_guest": 70}, "lowest_empty_orbital": {"eV": 5.12, "percent_on_the_guest": 4}}, "-3": {"nearest_atoms_Å": {"O": [2.07, 2.08, 2.08, 2.09, 2.09, 2.1]}, "guest_off_its_site_Å": 0.17, "largest_move_of_a_host_atom_Å": 0.15, "the_cell's_moment_μB": 3, "moment_on_the_guest_μB": 2.46, "highest_filled_orbital": {"eV": 3.73, "percent_on_the_guest": 73}, "lowest_empty_orbital": {"eV": 5.09, "percent_on_the_guest": 0}}, "-4": {"is_settled": false, "nearest_atoms_Å": {"O": [2.07, 2.08, 2.08, 2.09, 2.09, 2.1]}, "guest_off_its_site_Å": 0.17, "largest_move_of_a_host_atom_Å": 0.16, "the_cell's_moment_μB": 4, "moment_on_the_guest_μB": 2.47, "highest_filled_orbital": {"eV": 4.11, "percent_on_the_guest": 1}, "lowest_empty_orbital": {"eV": 4.86, "percent_on_the_guest": 0}}}}, "DD-RSH-CAM": {"moments_and_shares": "Hirshfeld's and Voronoi's, in our DFT code", "nearest_atoms_of_the_replaced_atom_Å": {"O": [1.85, 1.86, 1.86, 2.13, 2.13, 2.13]}, "by_charge": {"+4": {"nearest_atoms_Å": {"O": [1.74, 1.87, 1.99, 2.48]}, "guest_off_its_site_Å": 0.71, "largest_move_of_a_host_atom_Å": 1.57, "the_cell's_moment_μB": 0, "highest_filled_orbital": {"eV": 0.04, "percent_on_the_guest": 0}, "lowest_empty_orbital": {"eV": 5.65, "percent_on_the_guest": 38}}, "+3": {"nearest_atoms_Å": {"O": [1.72, 1.98, 2.12, 2.2]}, "guest_off_its_site_Å": 0.51, "largest_move_of_a_host_atom_Å": 1.2, "the_cell's_moment_μB": 1, "moment_on_the_guest_μB": -0.02, "highest_filled_orbital": {"eV": 0.04, "percent_on_the_guest": 0}, "lowest_empty_orbital": {"eV": 4.51, "percent_on_the_guest": 4}}, "+2": {"nearest_atoms_Å": {"O": [1.67, 1.78, 1.84, 2.05, 2.3]}, "guest_off_its_site_Å": 0.39, "largest_move_of_a_host_atom_Å": 1.05, "the_cell's_moment_μB": 0, "highest_filled_orbital": {"eV": 0.4, "percent_on_the_guest": 1}, "lowest_empty_orbital": {"eV": 5.86, "percent_on_the_guest": 25}}, "0": {"nearest_atoms_Å": {"O": [1.68, 1.68, 1.68, 2.16, 2.16, 2.17]}, "guest_off_its_site_Å": 0.09, "largest_move_of_a_host_atom_Å": 0.14, "the_cell's_moment_μB": 0, "highest_filled_orbital": {"eV": -0.01, "percent_on_the_guest": 0}, "lowest_empty_orbital": {"eV": 5.98, "percent_on_the_guest": 59}}, "-1": {"nearest_atoms_Å": {"O": [1.69, 1.88, 1.89, 2.07, 2.09, 2.12]}, "guest_off_its_site_Å": 0.07, "largest_move_of_a_host_atom_Å": 0.12, "the_cell's_moment_μB": 1, "moment_on_the_guest_μB": 0.96, "highest_filled_orbital": {"eV": 0.69, "percent_on_the_guest": 38}, "lowest_empty_orbital": {"eV": 6.13, "percent_on_the_guest": 46}}, "-2": {"nearest_atoms_Å": {"O": [1.98, 1.98, 1.98, 2.09, 2.09, 2.09]}, "guest_off_its_site_Å": 0.08, "largest_move_of_a_host_atom_Å": 0.13, "the_cell's_moment_μB": 2, "moment_on_the_guest_μB": 1.81, "highest_filled_orbital": {"eV": 1.11, "percent_on_the_guest": 55}, "lowest_empty_orbital": {"eV": 6.21, "percent_on_the_guest": 0}}, "-3": {"nearest_atoms_Å": {"O": [1.96, 1.96, 2.0, 2.05, 2.07, 2.1]}, "guest_off_its_site_Å": 0.08, "largest_move_of_a_host_atom_Å": 0.16, "the_cell's_moment_μB": 3, "moment_on_the_guest_μB": 1.81, "highest_filled_orbital": {"eV": 4.03, "percent_on_the_guest": 1}, "lowest_empty_orbital": {"eV": 6.13, "percent_on_the_guest": 0}}, "-4": {"is_settled": false, "nearest_atoms_Å": {"O": [1.96, 1.97, 1.97, 2.06, 2.08, 2.08]}, "guest_off_its_site_Å": 0.08, "largest_move_of_a_host_atom_Å": 0.13, "the_cell's_moment_μB": 4, "moment_on_the_guest_μB": 1.8, "highest_filled_orbital": {"eV": 4.5, "percent_on_the_guest": 0}, "lowest_empty_orbital": {"eV": 5.86, "percent_on_the_guest": 0}}}}}, "structure": {"host": {"relaxed_in": "r²SCAN", "relaxed_by": "our DFT code", "cell": {"a": 5.138, "c": 13.884}, "sites": [["Li", "6a", 0, 0, 0], ["Nb", "6a", 0, 0, 0.2181], ["O", "18b", 0.0448, 0.3435, 0.2812]], "starting_structure": "a measured one from the Crystallography Open Database"}, "defect_in_r²SCAN": {"supercell_vectors_Å": [[-5.138, -8.899, 0.0], [-10.275, 0.0, 0.0], [-5.138, -2.966, -9.256]], "the_16_nearest_atoms_from_the_guest_by_charge_Å": {"+4": [["O", -0.56, -1.0, 1.21], ["O", -1.33, 0.39, -0.98], ["O", 1.06, -0.97, -1.01], ["O", 0.22, 1.6, 1.03], ["O", 1.5, 1.28, 0.34], ["O", 1.31, 1.86, -0.99], ["Li", -2.44, -1.2, -0.34], ["O", -1.26, -2.67, -1.05], ["Li", 0.46, 0.39, -3.17], ["Li", 3.01, -1.16, -0.46], ["Li", 0.44, -2.57, 2.04], ["Nb", 0.36, -2.63, -2.02], ["O", -3.13, 0.2, 1.26], ["O", 2.3, -2.42, 1.25], ["Nb", -2.24, 1.96, -1.98], ["Li", 0.38, 3.55, -0.39]], "+3": [["O", -0.52, -1.27, 0.99], ["O", -0.28, 1.41, 0.91], ["O", -1.19, 0.13, -1.28], ["O", 1.92, 0.53, 0.14], ["O", 1.0, -1.31, -1.25], ["O", 1.55, 1.19, -0.98], ["Li", -2.26, -1.53, -0.63], ["Li", 0.44, -0.04, -3.07], ["Li", -2.19, 1.52, 1.76], ["Li", 0.39, 3.15, -0.49], ["O", -3.05, -0.17, 0.99], ["Li", 3.0, -1.47, -0.74], ["Li", 0.47, -2.92, 1.75], ["Nb", -2.17, 1.61, -2.24], ["Nb", -2.14, -1.45, 2.43], ["O", -1.44, 3.05, -1.27]], "+2": [["O", -0.44, 1.38, 0.89], ["O", -0.56, -1.31, 0.94], ["O", -1.21, 0.09, -1.35], ["O", 1.84, 0.35, 0.19], ["O", 1.43, 1.1, -1.03], ["O", 0.88, -1.47, -1.37], ["Li", -2.29, -1.58, -0.69], ["Li", 0.31, -0.15, -3.02], ["Li", 0.34, 2.98, -0.56], ["Li", -2.31, 1.44, 1.7], ["Li", 2.81, -1.49, -0.73], ["O", -3.14, -0.26, 0.94], ["Li", 0.35, -3.0, 1.67], ["Nb", -2.25, 1.49, -2.28], ["O", -1.54, 2.97, -1.35], ["O", -1.57, -0.01, 3.25]], "0": [["O", -0.62, 1.42, 0.77], ["O", 1.54, -0.18, 0.77], ["O", -0.93, -1.25, 0.77], ["O", -1.52, 0.16, -1.46], ["O", 0.9, 1.25, -1.45], ["O", 0.64, -1.41, -1.45], ["Li", 0.0, 0.0, -2.97], ["Li", -2.51, -1.45, -0.77], ["Li", 2.52, -1.46, -0.77], ["Li", 0.02, 2.92, -0.77], ["Li", 0.02, -2.93, 1.52], ["Li", -2.55, 1.46, 1.53], ["Li", 2.55, 1.48, 1.53], ["O", 1.57, 3.09, 0.8], ["O", -3.47, -0.18, 0.81], ["O", 1.89, -2.91, 0.8]], "-1": [["O", 1.5, -0.2, 0.86], ["O", -0.7, 1.51, 0.91], ["O", -1.1, -1.27, 0.9], ["O", 0.85, 1.25, -1.38], ["O", 0.55, -1.46, -1.36], ["O", -1.59, 0.14, -1.38], ["Li", -0.06, -0.02, -2.89], ["Li", -0.06, 2.87, -0.66], ["Li", 2.46, -1.49, -0.69], ["Li", -2.53, -1.48, -0.67], ["Li", 2.48, 1.46, 1.61], ["Li", -0.08, -2.91, 1.57], ["Li", -2.58, 1.44, 1.59], ["O", 1.81, -2.92, 0.87], ["O", 1.53, 3.08, 0.9], ["Nb", -0.1, 2.88, 2.27]], "-2": [["O", -0.65, 1.52, 0.98], ["O", 1.65, -0.28, 0.97], ["O", -1.05, -1.35, 1.03], ["O", 0.6, -1.47, -1.3], ["O", -1.58, 0.14, -1.32], ["O", 0.94, 1.27, -1.33], ["Li", 0.0, -0.03, -2.84], ["Li", -0.01, 2.85, -0.6], ["Li", 2.49, -1.46, -0.59], ["Li", -2.5, -1.49, -0.61], ["Li", 2.52, 1.42, 1.64], ["Li", -2.53, 1.42, 1.65], ["Li", -0.01, -2.95, 1.67], ["O", 1.59, 3.06, 0.97], ["O", 1.85, -2.97, 0.97], ["O", -3.5, -0.19, 0.98]], "-3": [["O", -1.03, -1.29, 1.09], ["O", 0.61, -1.46, -1.23], ["O", -0.63, 1.59, 1.06], ["O", 1.71, -0.23, 1.07], ["O", 0.96, 1.28, -1.25], ["O", -1.6, 0.19, -1.27], ["Li", 0.0, 0.01, -2.77], ["Li", 2.49, -1.41, -0.53], ["Li", 0.0, 2.87, -0.53], ["Li", -2.48, -1.44, -0.55], ["Li", 0.01, -2.89, 1.72], ["Li", -2.51, 1.46, 1.71], ["Li", 2.52, 1.48, 1.69], ["O", -3.48, -0.14, 1.04], ["O", 1.87, -2.94, 1.05], ["O", 1.61, 3.12, 1.04]]}}}, "notes": {"on all the methods": ["Charges from +4 to −4 were calculated, in a supercell of 80 atoms whose images lie 10.3 Å apart. There, at one mean-value k-point, away from Γ, VASP relaxed 132 defect structures with PBEsol, and then, with r²SCAN, the best at each charge that the defect held. A relaxation stops, often at its first step in the second functional, once it is predicted to gain under 4 meV more in the first or 8 meV in the second (16 after its first step), and that gain is counted. One that runs out of steps may have up to 50 meV left. The size correction (after Kumagai and Oba) uses a static permittivity of 24 to 40 by axis. Of the structures in PBEsol, 64 began from random distortions, at charges of +4, +3, +2, 0, −1, −2, −3 and −4, and 30 of these came to no usable end. Where PBEsol left other forms near the best there, the lowest few were relaxed in r²SCAN too. Last, one in PBEsol began from the best structure of a nearby charge. That stage, with its finds carried to nearby charges, lowered the first supercell's own state by 0.43 eV at −3. Since the first supercell's size can decide between close structures, one more of them, at a charge of +3, was relaxed in r²SCAN in a larger one too. No clearly lower state came of that.", "An electron that might trap itself beside it wasn't sought.", "This V has no valence electron left to give once the defect's charge is 0, so at +2 the further holes are on the host's atoms.", "Only the nearest neighbours are listed, so longer bonds may be left out.", "Every value leaves out spin–orbit coupling, which in r²SCAN narrows the host's gap by 0.04 eV (1%).", "The host was relaxed with its symmetry kept. On a coarser k-mesh that both codes took, VASP's gap with the supercell's PAW files differs from our DFT code's in HSE06 by −0.108 eV (−2.2%), and in DD-RSH-CAM by −0.125 eV (−2.1%). The conduction-band bottom is set by our DFT code's gap, so depths below it from VASP's cells would change by as much against VASP's own.", "DD-RSH-CAM's share of exact exchange comes from the electronic permittivity in r²SCAN, and wasn't made self-consistent. Fitted to the screening in the random-phase approximation on r²SCAN's bands, its inverse range is 1.40 Å⁻¹.", "The search can still miss a lower structure. In 91 settled defects of a random sample, twelve further random starting structures at each charge that they held lowered the least energy at some Fermi level by over 0.1 eV in 11, in r²SCAN's first supercell. The median of those falls was 0.4 eV (17% of the gap), and the largest 1.9 eV. Counting unstable charges too, 27 of 424 states fell by over 0.1 eV. This record's values include no such further random structures.", "At a charge of −3, the stage with random starts replaced the search's earlier state, for a gain of under 0.5 eV. That earlier state didn't go on to any larger supercell or hybrid, where it could be the lower. ", "To scale any error here, 0.1 eV is 2% of this crystal's gap in HSE06. The tests and other runs of ours that the methods' notes cite mostly used earlier builds of the programs."], "on r²SCAN": ["Aligned by the mean electrostatic potential, HSE06's valence-band top lies 0.71 eV below r²SCAN's, and its conduction-band bottom 0.38 eV above r²SCAN's, whose gap is 3.94 eV with the supercell's settings. Unless it is said below, a deep level stays put while those edges move, so its depth changes by that edge's shift.", "With r²SCAN, VASP also relaxed the states that are stable or nearly so in a larger supercell, of 190 atoms whose images lie 13.7 Å apart, and corrected them likewise. That changed their energies by +0.12 eV at +4, +0.11 eV at +3, +0.03 eV at +2, −0.18 eV at +1, −0.01 eV at 0, +0.04 eV at −1, +0.01 eV at −2, −0.01 eV at −3 and +0.25 eV at −4. The results include those changes, while the structures and the relaxation that follows a capture are the first cell's. Any other charge takes the change of the nearest one that was repeated. Counting from the valence-band top, the first cell alone gave (+4/+3) at 1.01 eV; (+3/+2) at 1.22 eV; (+2/0) at 1.25 eV; (0/−1) at 3.49 eV; (−1/−2) at 3.80 eV; (−2/−3) at 4.38 eV; (−3/−4) at 4.79 eV.", "The level (+2/0) takes more than one electron at once (negative U), and there the charge +1 lies 0.40 eV higher with its hole self-trapped (and its self-interaction taken out).", "At a charge of 0, it has 6 O at 1.73 to 2.12 Å, where Nb had 6 O at 1.88 to 2.14 Å. At a charge of −1, with one unpaired electron and 83% of the atoms' spin on one V, it has 6 O at 1.74 to 2.11 Å, where Nb had 6 O at 1.88 to 2.14 Å. At a charge of −2, with two unpaired electrons and 83% of the atoms' spin on one V, it has 6 O at 1.92 to 2.06 Å, where Nb had 6 O at 1.88 to 2.14 Å. At a charge of −3, with three unpaired electrons and 65% of the atoms' spin on one V, it has 6 O at 1.98 to 2.05 Å, where Nb had 6 O at 1.88 to 2.14 Å.", "At a charge of −1 the defect can capture a hole from the valence-band top, which frees 3.54 eV. The atoms then move, by 2.2 amu^½ Å in mass-weighted distance, and give 1.10 eV to phonons, so the emission peaks at 2.45 eV. Of that relaxation, 0.33 eV is the correction for the cell's size, mostly for the ions' polarisation beyond it. The motion and its forces are only those within the cell. By the forces that set off that motion, the phonons' mean energy is 74 meV, and so the Huang–Rhys factor is 15. That makes the band 0.67 eV wide at half its height in the cold, and 0.71 eV at 300 K. The two states' parabolas cross 1.4 eV up, which is the classical barrier to capture without light. Any error in HSE06's gap passes into these energies. Stiff modes rule the phonons' mean energy, so the Huang–Rhys factor is a lower bound. This isn't the light of a transition within V's own d or f shells, which wasn't calculated. The hole is taken from its band's edge, though by this method it first traps itself in this crystal, by 0.74 eV, which would lower the zero-phonon line by as much. In our tests of an earlier version of this method in GaN, emission peaks were 0.15 to 0.9 eV too low, or 4 to 26% of its gap.", "Where V has a partly filled d or f shell, its levels are less sure, since r²SCAN misplaces such a shell.", "These numbers aren't settled, and are only for information. With the Fermi level at the valence-band top, the formation energy came out at 17.28 eV at a charge of −4.", "With the Fermi level at the valence-band top, the formation energy is −0.27 eV at a charge of +1. By these runs that charge is never stable.", "O₂ is taken as no richer than at 1000 K and 1 bar, and all else is at 0 K. With the Fermi level less than 1.01 eV above the valence-band top, or less than 1.09 eV below the conduction-band bottom, its energy is below zero, so it would form until it had pushed the Fermi level back.", "By this method, but for the move of the valence-band top to HSE06's, the last hole at a charge of +4, +3 and +2 is bound hardly more deeply, if at all, than one that traps itself in the perfect crystal, which gains 0.74 eV with its self-interaction avoided. So it may belong or pass to the host, and those charges may not be stable. The charges +3 and −1 are stable by 0.12 eV at most, which is within this method's error, so they may not all be stable. Its structure at a charge of +4 and +3 isn't described here, and may differ by bonds that are broken or made. In such a compound of Nb, HSE06's gap may be too wide as well as too narrow, and the levels' depths err with it. The edges' error also passes into the formation energies of charged states, and of those with a shallow or localised carrier.", "The search was cut short on the side of more negative charges, so one that isn't counted may be stable near the conduction band.", "At a charge of +4, +3 or +2, some of the holes are in a bond between the host's own O atoms. In r²SCAN the lowest such bond that we found in the perfect crystal, calculated likewise, has its own level (+2/0) 0.97 eV above the valence-band top. To move two of the defect's holes into one far away would cost 0.22 eV at +4, 0.84 eV at +3 and 0.52 eV at +2. The perfect crystal wasn't tried with several such bonds, which may attract each other, so a level at which a second one forms may still be the host's.", "The chemical potentials rest on energies at 0 K in r²SCAN, by our DFT code, of the elements, the host and any competing phases, each relaxed within its symmetry and searched for lower magnetic states in small cells. Those phases were picked from lists of known and predicted crystals by earlier calculations and learned potentials' estimates, so one may have been missed. Unmeasured cells that seem to be only the host with a little of the guest weren't counted.", "The formation energy depends only on the difference between the two chemical potentials, and other pairs may give the same."], "on HSE06": ["In HSE06 the two codes differ on the level (−3/−4) by 0.23 eV, or 4% of the gap.", "Our DFT code then relaxed the perfect cell and eleven of the defect's structures in HSE06, on the same lattice. The perfect cell's atoms moved by up to 0.06 Å, which gained 0.96 eV, and the defect's structures were given the same moves beforehand. The valence-band top and the gap of 5.13 eV are HSE06's by our DFT code for the crystal's own cell, whose atoms were relaxed likewise, but on a k-mesh and with its symmetry kept. That widened the gap by 0.10 eV.", "A charge of −4 isn't counted, since its last carriers may belong to the host, and stay near the defect only in so small a cell. But it may be a real state of the defect.", "At each structure's end our DFT code searched for a lower electronic state, with the net spin free. The atoms were held in that search, so it can miss a state that is lower only once they have moved. For the states that count it found none more than 0.03 eV lower.", "With r²SCAN, VASP also relaxed the states that are stable or nearly so in a larger supercell, of 190 atoms whose images lie 13.7 Å apart, and corrected them likewise. That changed their energies by +0.12 eV at +4, +0.11 eV at +3, +0.03 eV at +2, −0.18 eV at +1, −0.01 eV at 0, +0.04 eV at −1, +0.01 eV at −2, −0.01 eV at −3 and +0.25 eV at −4. HSE06 wasn't run in that cell, and its energies at those charges are given the same changes. Any other charge takes the change of the nearest one that was repeated. An exception is a charge of +1, where HSE06's energy is changed by 0.00 eV instead. There the larger cell seems to have fallen into a lower form that HSE06's cell already has, and whose gain would otherwise count twice. Relaxed in r²SCAN from HSE06's structure, and corrected likewise, the first cell too ends below its earlier energy, by at least the part that is left out.", "As the Fermi level rises through the gap, the defect's charge seems to go from +4 to +3, then +2, then 0, then −1, then −2, then −3, then −4. (+4/+3) lies 1.29 eV above the valence-band top and 3.84 eV below the conduction-band bottom. (+3/+2) lies 1.29 eV above the valence-band top and 3.84 eV below the conduction-band bottom. (+2/0) lies 1.43 eV above the valence-band top and 3.70 eV below the conduction-band bottom.", "Counting from the valence-band top, the study from r²SCAN's energies, in HSE06's gap of 5.03 eV on r²SCAN's structure, has (+4/+3) at 1.00 eV; (+3/+2) at 1.15 eV; (+2/0) at 1.23 eV; (0/−1) at 3.54 eV; (−1/−2) at 3.78 eV; (−2/−3) at 4.35 eV.", "At a charge of 0, it has 6 O at 1.70 to 2.16 Å, where Nb had 6 O at 1.84 to 2.14 Å. At a charge of −1, with one unpaired electron and 84% of the atoms' spin on one V, it has 6 O at 1.71 to 2.14 Å, where Nb had 6 O at 1.84 to 2.14 Å. At a charge of −2, with two unpaired electrons and 88% of the atoms' spin on one V, it has 6 O at 1.94 to 2.08 Å, where Nb had 6 O at 1.84 to 2.14 Å.", "The defect's own relaxation in HSE06 gained 0.11 eV at +4, 0.11 eV at +3, 0.08 eV at +2, 0.08 eV at +1, 0.03 eV at 0, 0.05 eV at −1, 0.13 eV at −2, 0.30 eV at −3 and 0.37 eV at −4.", "At a charge of −1 the defect can capture a hole from the valence-band top, which frees 3.18 eV. The atoms then move, by 2.4 amu^½ Å in mass-weighted distance, and give 1.39 eV to phonons, so the emission peaks at 1.79 eV. Of that relaxation, 0.35 eV is the correction for the cell's size, mostly for the ions' polarisation beyond it. The motion and its forces are only those within the cell. By the forces that set off that motion, the phonons' mean energy is 76 meV, and so the Huang–Rhys factor is 18. That makes the band 0.77 eV wide at half its height in the cold, and 0.81 eV at 300 K. The two states' parabolas cross 0.57 eV up, which is the classical barrier to capture without light. Any error in HSE06's gap passes into these energies. Stiff modes rule the phonons' mean energy, so the Huang–Rhys factor is a lower bound. This isn't the light of a transition within V's own d or f shells, which wasn't calculated. This hybrid's light, as it's calculated here, wasn't checked against measurement.", "Where V has a partly filled d or f shell, its levels are less sure, since its starting structures and spins come from semilocal functionals, and a hybrid too can misplace such a shell. That near the conduction-band bottom, and at so high a charge, (−3/−4) may not lie in the gap at all, given the error of the correction for the cell's size. The search stops at a charge of −4, though the defect may have room for more electrons. So a level may be missing where the Fermi level is high.", "The charge +3 is stable by only 0.01 eV, which is within this method's error, so it may not be stable at all. In the study in r²SCAN, but for the move of the valence-band top to HSE06's, the last hole at a charge of +4, +3 and +2 is bound hardly more deeply, if at all, than one that traps itself in the perfect crystal, which gains 0.74 eV with its self-interaction avoided. So it may belong or pass to the host, and those charges may not be stable. In such a compound of Nb, HSE06's gap may be too wide as well as too narrow, and the levels' depths err with it.", "The search can miss holes that are trapped on separate anions, and the hybrid was given a further start for them only where its notes say so, on one choice of atoms. So a state with several holes may lie lower than any here, by some tenths of an eV or more, which would move or add levels on the valence band's side.", "At a charge of +4, +3 or +2, some of the holes are in a bond between the host's own O atoms. In HSE06 the lowest such bond that we found in the perfect crystal, calculated likewise, has its own level (+2/0) 1.07 eV above the valence-band top. To move two of the defect's holes into one far away would cost 0.43 eV at +4, 1.11 eV at +3 and 0.72 eV at +2. The perfect crystal wasn't tried with several such bonds, which may attract each other, so a level at which a second one forms may still be the host's."], "on DD-RSH-CAM": ["In DD-RSH-CAM the two codes differ on the level (−2/−3) by 0.22 eV, or 4% of the gap.", "In DD-RSH-CAM the two codes differ on the level (−3/−4) by 0.27 eV, or 4% of the gap.", "Our DFT code then relaxed the perfect cell and eleven of the defect's structures in DD-RSH-CAM, on the same lattice. The perfect cell's atoms moved by up to 0.08 Å, which gained 1.75 eV, and the defect's structures were given the same moves beforehand. The valence-band top and the gap of 6.19 eV are DD-RSH-CAM's by our DFT code for the crystal's own cell, whose atoms were relaxed likewise, but on a k-mesh and with its symmetry kept. That widened the gap by 0.16 eV. DD-RSH-CAM's share of exact exchange falls from 100% at short range to 20% at long range, which is the inverse of the crystal's electronic permittivity, and is half way between at 0.3 Å. Where a band edge is made of d levels whose shell isn't full, DD-RSH-CAM's gap can be far too wide: by 1 to 3 eV in the monoxides from MnO to NiO (Liu et al., 2020, J. Phys.: Condens. Matter 32, 015502). In our tests it is 0.7 eV too wide in TiO₂, whose shell is empty, and in LiCoO₂, whose cobalt has no moment, it is 6.5 eV where HSE06 gives 4.2.", "A charge of −4 isn't counted, since its last carriers may belong to the host, and stay near the defect only in so small a cell. But it may be a real state of the defect.", "At each structure's end our DFT code searched for a lower electronic state, with the net spin free. The atoms were held in that search, so it can miss a state that is lower only once they have moved. For the states that count it found none more than 0.03 eV lower.", "With r²SCAN, VASP also relaxed the states that are stable or nearly so in a larger supercell, of 190 atoms whose images lie 13.7 Å apart, and corrected them likewise. That changed their energies by +0.12 eV at +4, +0.11 eV at +3, +0.03 eV at +2, −0.18 eV at +1, −0.01 eV at 0, +0.04 eV at −1, +0.01 eV at −2, −0.01 eV at −3 and +0.25 eV at −4. DD-RSH-CAM wasn't run in that cell, and its energies at those charges are given the same changes. Any other charge takes the change of the nearest one that was repeated. An exception is a charge of +1, where DD-RSH-CAM's energy is changed by +0.01 eV instead. There the larger cell seems to have fallen into a lower form that DD-RSH-CAM's cell already has, and whose gain would otherwise count twice. Relaxed in r²SCAN from DD-RSH-CAM's structure, and corrected likewise, the first cell too ends below its earlier energy, by at least the part that is left out.", "As the Fermi level rises through the gap, the defect's charge seems to go from +4 to +3, then +2, then 0, then −1, then −2, then −3, then −4. (+4/+3) lies 2.04 eV above the valence-band top and 4.15 eV below the conduction-band bottom. (+3/+2) lies 2.11 eV above the valence-band top and 4.09 eV below the conduction-band bottom. (+2/0) lies 2.22 eV above the valence-band top and 3.97 eV below the conduction-band bottom.", "Counting from the valence-band top, the study from r²SCAN's energies, in HSE06's gap of 5.0 eV, has (+4/+3) at 1.00 eV; (+3/+2) at 1.15 eV; (+2/0) at 1.23 eV; (0/−1) at 3.54 eV; (−1/−2) at 3.78 eV; (−2/−3) at 4.35 eV.", "At a charge of 0, it has 6 O at 1.68 to 2.17 Å, where Nb had 6 O at 1.83 to 2.13 Å. At a charge of −1, with one unpaired electron and 84% of the atoms' spin on one V, it has 6 O at 1.69 to 2.12 Å, where Nb had 6 O at 1.83 to 2.13 Å. At a charge of −2, with two unpaired electrons and 90% of the atoms' spin on one V, it has 6 O at 1.98 to 2.09 Å, where Nb had 6 O at 1.83 to 2.13 Å.", "The defect's own relaxation in DD-RSH-CAM gained 0.24 eV at +4, 0.22 eV at +3, 0.15 eV at +2, 0.13 eV at +1, 0.05 eV at 0, 0.08 eV at −1, 0.26 eV at −2, 0.41 eV at −3 and 0.50 eV at −4.", "Of that relaxation, 0.36 eV is the correction for the cell's size, mostly for the ions' polarisation beyond it. The motion and its forces are only those within the cell. By the forces that set off that motion, the phonons' mean energy is 77 meV, and so the Huang–Rhys factor is 19. That makes the band 0.80 eV wide at half its height in the cold, and 0.84 eV at 300 K. The two states' parabolas cross 0.50 eV up, which is the classical barrier to capture without light. Any error in DD-RSH-CAM's gap passes into these energies. Stiff modes rule the phonons' mean energy, so the Huang–Rhys factor is a lower bound. This isn't the light of a transition within V's own d or f shells, which wasn't calculated. This hybrid's light, as it's calculated here, wasn't checked against measurement.", "Where V has a partly filled d or f shell, its levels are less sure, since its starting structures and spins come from semilocal functionals, and a hybrid too can misplace such a shell. The search stops at a charge of −4, though the defect may have room for more electrons. So a level may be missing where the Fermi level is high.", "The charge +3 is stable by only 0.03 eV, which is within this method's error, so it may not be stable at all. In the study in r²SCAN, but for the move of the valence-band top to HSE06's, the last hole at a charge of +4, +3 and +2 is bound hardly more deeply, if at all, than one that traps itself in the perfect crystal, which gains 0.74 eV with its self-interaction avoided. So it may belong or pass to the host, and those charges may not be stable.", "The search can miss holes that are trapped on separate anions, and the hybrid was given a further start for them only where its notes say so, on one choice of atoms. So a state with several holes may lie lower than any here, by some tenths of an eV or more, which would move or add levels on the valence band's side.", "At a charge of +4, +3 or +2, some of the holes are in a bond between the host's own O atoms. In DD-RSH-CAM the lowest such bond that we found in the perfect crystal, calculated likewise, has its own level (+2/0) 1.80 eV above the valence-band top. To move two of the defect's holes into one far away would cost 0.55 eV at +4, 1.07 eV at +3 and 0.85 eV at +2. The perfect crystal wasn't tried with several such bonds, which may attract each other, so a level at which a second one forms may still be the host's."]}, "run_times": ["HSE06 single point, with a search for lower states, in our DFT code, 2 runs (80 atoms): 143 to 359 s each on 8 vCPUs (AMD EPYC).", "HSE06 relaxation, with a search for lower states, in our DFT code, 12 runs (80 atoms): 281 to 2,498 s each on 8 vCPUs (AMD EPYC, Intel Xeon).", "HSE06 band edges of the host in our DFT code (10 atoms): 14 s on 16 vCPUs (AMD EPYC).", "HSE06 relaxation of the host's own cell in our DFT code (10 atoms): 31 s on 8 vCPUs (AMD EPYC).", "HSE06 band edges of the host in our DFT code (10 atoms): 104 s on 8 vCPUs (Intel Xeon).", "DD-RSH-CAM single point, with a search for lower states, in our DFT code, 2 runs (80 atoms): 157 to 384 s each on 8 vCPUs (AMD EPYC).", "DD-RSH-CAM relaxation, with a search for lower states, in our DFT code, 12 runs (80 atoms): 386 to 17,964 s each on 8 vCPUs (AMD EPYC, Intel Xeon).", "DD-RSH-CAM band edges of the host in our DFT code (10 atoms): 30 s on 16 vCPUs (AMD EPYC).", "DD-RSH-CAM relaxation of the host's own cell in our DFT code (10 atoms): 57 s on 8 vCPUs (AMD EPYC).", "DD-RSH-CAM band edges of the host in our DFT code (10 atoms): 84 s on 8 vCPUs (Intel Xeon).", "HSE06 single point of a reference in our DFT code, 2 runs (1 atoms): 20 to 21 s each on 8 vCPUs (AMD EPYC).", "r²SCAN single point, with a search for lower states, in our DFT code, 8 runs (80 atoms): 29 to 279 s each on 8 vCPUs (AMD EPYC, Intel Xeon).", "r²SCAN single point of a reference in our DFT code, 2 runs (1 atoms): 3 to 5 s each on 8 vCPUs (AMD EPYC).", "G₀W₀ of the host in our DFT code (10 atoms): 11 s on 16 vCPUs (AMD EPYC).", "G₀W₀ of a doped supercell in our DFT code, 3 runs (80 atoms): 57 to 64 s each on 16 vCPUs (AMD EPYC)."]}